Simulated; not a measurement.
{"title": "Cl* + H* → HCl(g), at the two atoms of one dimer (Ge–Cl and Ge–H) on otherwise H-covered Ge₀.₈₇₅Sn₀.₁₂₅(001)-2×1, strained to the lattice of Ge (−1.9%)", "sort": "recombinative desorption", "process": "epitaxy on Ge₀.₈₇₅Sn₀.₁₂₅ from the vapour, or its doping, pretreatment or contamination", "equation": "Cl* + H* → HCl(g)", "surface": "H-covered Ge₀.₈₇₅Sn₀.₁₂₅(001)-2×1, strained to the lattice of Ge (−1.9%): rows of dimers, eight to a cell. Each dangling bond bears H, except at the reacting site. The site is the two atoms of one dimer (Ge and Ge), of which the first bears Cl and the second H. In the equation, * marks a group on the surface.", "series": [{"series": "recombinative desorption, as the crystal changes (reaction: Cl* + H* → HCl(g); face: (001)-2×1; cover of the other sites: H; strain: that of growth on Ge; at the two atoms of one dimer (Ge–Cl and Ge–H))", "what_changes": "the crystal", "here": "Ge₀.₈₇₅Sn₀.₁₂₅"}, {"series": "recombinative desorption, as the reaction changes (crystal: Ge₀.₈₇₅Sn₀.₁₂₅; face: (001)-2×1; cover of the other sites: H; site: the two atoms of one dimer; strain: that of growth on Ge)", "what_changes": "the reaction", "here": "Cl* + H* → HCl(g), at the two atoms of one dimer (Ge–Cl and Ge–H)"}, {"series": "recombinative desorption, as the cover of the other sites changes (reaction: Cl* + H* → HCl(g); crystal: Ge₀.₈₇₅Sn₀.₁₂₅; face: (001)-2×1; strain: that of growth on Ge; at the two atoms of one dimer (Ge–Cl and Ge–H))", "what_changes": "the cover of the other sites", "here": "H"}, {"series": "recombinative desorption, as the site changes (reaction: Cl* + H* → HCl(g); crystal: Ge₀.₈₇₅Sn₀.₁₂₅; face: (001)-2×1; cover of the other sites: H; strain: that of growth on Ge)", "what_changes": "the site", "here": "at the two atoms of one dimer (Ge–Cl and Ge–H)"}], "method": {"slab": "The slab has 7 atomic layers, and was built, before its strain, at the weighted mean of the r²SCAN+rVV10 lattice constants of Ge and Sn. Its atoms are in one fixed random arrangement, apart from the site's, and other arrangements would give other values. Its lowest two layers are held, as is the underside's ending of H. The top's reconstruction and cover were chosen, and weren't tested against others. For this record DFT relaxed all but the 64 held atoms of the slab's 160 (Sn₁₃Ge₉₉H₄₇Cl), in a periodic cell of 16.00 by 16.00 Å at 90° (2.56 nm²) that is 25 Å high.", "dft": "Plane-wave PAW DFT in our DFT code, with a cutoff of 510 eV (around which the plane waves fade out), the single k-point (0.25, 0.25), Gaussian smearing of 0.02 eV and a dipole correction. Each gas is one molecule in a box, at the same cutoff. Structures were converged on r²SCAN+rVV10's own forces, to 0.03 eV/Å unless a doubt says otherwise, by our optimiser, in which a learned potential only chooses the next point. Each energy is then a single point with a search for lower electronic states, magnetic ones included. The values in HSE06-D3(BJ), rev-vdW-DF2 and RPBE are such single points on r²SCAN+rVV10's structures, and not those methods' own minima or saddles. RPBE has no dispersion term, so can put a state that dispersion binds, as it does a large adsorbed molecule, far too high.", "search": "Paths were searched with the potential PET-MAD (PET-MAD-S 1.6, learned from r²SCAN without spin), with D3(BJ) added. From 3 choices of reacting atoms it relaxed 189 poses with the bonds half made, tried to climb from 3 of them to saddles, and drove the bonds from 20 other starts, and found 23 paths, repeats included. One of the lowest paths was then tried in DFT. Each saddle has a negative curvature in DFT, and was followed down on both sides. A lower path, or another reaction altogether, may exist.", "zero_point_terms": "They are harmonic, from the vibrations of 8 atoms at and around the reacting bonds, with all the others held. Each is for r²SCAN+rVV10's own states, and needn't suit a method whose value is between others."}, "known_errors": ["This sort of step missed our check against measurements. Against 6 measured barriers to the desorption of H₂ from Si, Ge and diamond, and of HCl and HBr from Ge, with zero-point terms added and the lowest of our mechanisms for each, r²SCAN+rVV10 was off by 0.33 eV on average (15% of their mean size), and too high in 4. On the same structures the error was 0.34 eV (15%) in HSE06-D3(BJ), 0.43 eV (19%) in rev-vdW-DF2, 0.49 eV (21%) in RPBE. Of 8 differences over 0.3 eV between those cases, r²SCAN+rVV10 had the right sign in 8, and was off by 0.63 eV (39%) on average. Most of the references rest on desorption peaks with an assumed prefactor, and are uncertain by about 15%. The largest misses, on diamond, are each for one mechanism. ", "In 94 random steps of this kind, a second search with two to four times the tries found a path more than 0.1 eV lower, or one with no barrier, in 6, where barriers averaged 1.0 eV. Six slower ones hadn't ended, and neither search can find a mechanism that wasn't among its routes.", "On our structures, mostly of non-metals, VASP's single points repeated 133 of r²SCAN+rVV10's barriers to 0.008 eV on average (1% of their mean size), and 159 reaction energies to 0.012 eV (1%). A finer k-mesh moved such values by under 0.01 eV on average (under 1%), and by 0.17 eV at most.", "Energies are electronic ones, extrapolated to no smearing, with no zero-point, thermal or entropy terms and no spin–orbit coupling. They hold for this slab and coverage, and the slab's size wasn't varied for this case."], "reacting_bonds": {"site_and_mechanism": "the two groups join and leave", "bonds_to_form": ["Cl160–H159"], "bonds_to_break": ["Ge12–H159"], "pairs_that_the_search_drew_together": ["Ge12–Cl160"], "bonds_free_to_break_or_stay": ["Ge11–Cl160"]}, "outcome": "One saddle was found on the path. The path's largest rise is from the surface before the step to the products apart.", "values": [{"quantity": "barrier", "definition": "The energy of the saddle less that of the surface before the step.", "eV": {"r²SCAN+rVV10": 1.75, "HSE06-D3(BJ)": 1.75, "rev-vdW-DF2": 1.44, "RPBE": 1.49}, "agreement": "The slab's 3 methods with dispersion span 0.31 eV, or 18% of r²SCAN+rVV10's value.", "zero_point_term_to_add_eV": {"r²SCAN+rVV10": -0.06}}, {"quantity": "reverse barrier", "definition": "The energy of the saddle less that of the path's end.", "eV": {"r²SCAN+rVV10": 0.01, "HSE06-D3(BJ)": 0.05, "rev-vdW-DF2": 0.05, "RPBE": 0.09}, "agreement": "The slab's 3 methods with dispersion span 0.04 eV.", "zero_point_term_to_add_eV": {"r²SCAN+rVV10": -0.03}}, {"quantity": "largest rise", "definition": "Each method's own largest rise from one state to a later one, between the reactants and the products, among the states that it calculated. In r²SCAN+rVV10 it's from the surface before the step to the products apart.", "eV": {"r²SCAN+rVV10": 1.96, "HSE06-D3(BJ)": 1.94, "rev-vdW-DF2": 1.55, "RPBE": 1.49}, "agreement": "The slab's 3 methods with dispersion span 0.41 eV, or 21% of r²SCAN+rVV10's value.", "zero_point_term_to_add_eV": {"r²SCAN+rVV10": -0.06}}, {"quantity": "reaction energy", "definition": "The energy of the products apart less that of the surface before the step. It's negative where the step releases energy. The surface after is the lowest of 3 relaxed forms.", "eV": {"r²SCAN+rVV10": 1.96, "HSE06-D3(BJ)": 1.94, "rev-vdW-DF2": 1.55, "RPBE": 1.26}, "agreement": "The slab's 3 methods with dispersion agree on the sign, and span 0.41 eV, or 21% of r²SCAN+rVV10's value. RPBE, without dispersion, has the same sign as r²SCAN+rVV10.", "zero_point_term_to_add_eV": {"r²SCAN+rVV10": -0.06}}, {"quantity": "reaction energy before anything leaves", "definition": "The energy of the path's end less that of the surface before the step.", "eV": {"r²SCAN+rVV10": 1.75, "HSE06-D3(BJ)": 1.7, "rev-vdW-DF2": 1.39, "RPBE": 1.4}, "agreement": "The slab's 3 methods with dispersion agree on the sign, and span 0.36 eV, or 21% of r²SCAN+rVV10's value. RPBE, without dispersion, has the same sign as r²SCAN+rVV10.", "zero_point_term_to_add_eV": {"r²SCAN+rVV10": -0.03}}, {"quantity": "desorption energy of what leaves", "definition": "The energy of the products apart less that of the path's end. It includes the surface's relaxation afterwards, and no barrier to it was searched for.", "eV": {"r²SCAN+rVV10": 0.22, "HSE06-D3(BJ)": 0.25, "rev-vdW-DF2": 0.16, "RPBE": -0.14}, "agreement": "The slab's 3 methods with dispersion agree on the sign, and span 0.09 eV, or 41% of r²SCAN+rVV10's value. RPBE, without dispersion, has the opposite sign to r²SCAN+rVV10.", "zero_point_term_to_add_eV": {"r²SCAN+rVV10": -0.03}}], "rate_constants": {"about": "log₁₀ of rates in s⁻¹ over one saddle at one site, by harmonic transition-state theory. Each takes its method's energies, and r²SCAN+rVV10's quantum vibrations of the atoms that the zero-point terms cover, with those under 50 cm⁻¹ raised to that. The spread is that of the methods with dispersion. It isn't the whole error, since tunnelling, other paths, anharmonic motion and the other atoms' entropy are left out. None is given where a barrier is too low for the theory, or from a molecule that the method binds by under 3kT. They haven't been checked against measurements, and aren't rates of growth or etching.", "tables": [{"of": "From the surface before the step over the saddle. The products lie above this saddle, so the whole step can be far slower.", "rates": [{"celsius": 300, "log10_per_second": {"r²SCAN+rVV10": -1.9, "HSE06-D3(BJ)": -1.8, "rev-vdW-DF2": 0.9, "RPBE": 0.5}, "spread_in_decades": 2.8}, {"celsius": 400, "log10_per_second": {"r²SCAN+rVV10": 0.4, "HSE06-D3(BJ)": 0.4, "rev-vdW-DF2": 2.7, "RPBE": 2.4}, "spread_in_decades": 2.3}, {"celsius": 500, "log10_per_second": {"r²SCAN+rVV10": 2.1, "HSE06-D3(BJ)": 2.1, "rev-vdW-DF2": 4.1, "RPBE": 3.8}, "spread_in_decades": 2.0}]}]}, "states": {"about": "All of these are r²SCAN+rVV10's, unless a key names another method. An atom's number is its place in the cell, and a bonded neighbour is any atom within about 1.3 times the sum of the covalent radii, which at a saddle can be a mere contact. Energies count from the surface before the step, with any arriving gas far away. An imaginary wavenumber is from DFT's curvature along a direction that the optimiser's model gave, so its size is a lower limit. Stiff vibrations are the harmonic ones above 1300 cm⁻¹, of the atoms around the reacting bonds alone. Bader's charges are left out where their basins were doubtful, and on a slab with covalent bonds between like atoms, where their signs can mislead. Löwdin's are on another scale, and are too positive by the electrons that their orbitals miss, as their mean shows. A slab's gap and edges are those of the whole thin slab at its k-points, surface states and underside included, so they aren't the material's own. Those points omit Γ, so they can overstate even the slab's gap, and serve only to compare states. Where a molecule has no bound empty level, its LUMO is a state of its box. The dipole is the whole cell's, and is positive where its positive end is on top.", "in_order": [{"state": "the surface before the step", "is": "a minimum", "energy_eV": 0.0, "lengths_Å": {"Cl160–H159": 3.79, "Ge12–H159": 1.54, "Ge12–Cl160": 3.83, "Ge11–Cl160": 2.19}, "stiff_vibrations_per_cm": [2061], "bonded_neighbours_Å": {"Ge11": "Cl160 2.19, Ge27 2.42, Ge12 2.49, Sn23 2.61", "Ge12": "H159 1.54, Ge24 2.44, Ge28 2.46, Ge11 2.49", "H159": "Ge12 1.54", "Cl160": "Ge11 2.19"}, "loewdin_charges_e": {"Ge11": 0.25, "Ge12": 0.1, "H159": -0.01, "Cl160": -0.27, "mean of all atoms": 0.03}, "gap_eV": {"r²SCAN+rVV10": 1.61, "HSE06-D3(BJ)": 1.99}, "band_edges_from_the_vacuum_eV": {"r²SCAN+rVV10": {"highest_filled": -5.1, "lowest_empty": -3.49}, "HSE06-D3(BJ)": {"highest_filled": -5.27, "lowest_empty": -3.28}}, "dipole_e_Å": 0.05}, {"state": "the path's start", "is": "a minimum", "energy_eV": 0.0, "lengths_Å": {"Cl160–H159": 3.81, "Ge12–H159": 1.54, "Ge12–Cl160": 3.84, "Ge11–Cl160": 2.19}}, {"state": "the saddle", "is": "a saddle", "energy_eV": 1.75, "lengths_Å": {"Cl160–H159": 1.4, "Ge12–H159": 2.12, "Ge12–Cl160": 3.36, "Ge11–Cl160": 2.69}, "angles_deg": {"Ge12–H159–Cl160": 144, "Ge11–Cl160–H159": 69}, "imaginary_wavenumber_per_cm": 102, "stiff_vibrations_per_cm": [1457], "bonded_neighbours_Å": {"Ge11": "Ge27 2.40, Ge12 2.52, Sn23 2.59, Cl160 2.69", "Ge12": "Ge24 2.49, Ge28 2.51, Ge11 2.52", "H159": "Cl160 1.40", "Cl160": "H159 1.40, Ge11 2.69"}, "loewdin_charges_e": {"Ge11": 0.18, "Ge12": -0.14, "H159": 0.2, "Cl160": -0.14, "mean of all atoms": 0.03}, "gap_eV": {"r²SCAN+rVV10": 1.48, "HSE06-D3(BJ)": 1.85}, "dipole_e_Å": 0.21}, {"state": "the path's end", "is": "a minimum", "energy_eV": 1.75, "lengths_Å": {"Cl160–H159": 1.32, "Ge12–H159": 2.46, "Ge12–Cl160": 3.6, "Ge11–Cl160": 2.92}, "stiff_vibrations_per_cm": [2334], "bonded_neighbours_Å": {"Ge11": "Ge27 2.41, Ge12 2.52, Sn23 2.58", "Ge12": "Ge24 2.51, Ge11 2.52, Ge28 2.53", "H159": "Cl160 1.32", "Cl160": "H159 1.32"}, "loewdin_charges_e": {"Ge11": 0.16, "Ge12": -0.15, "H159": 0.24, "Cl160": -0.13, "mean of all atoms": 0.03}, "gap_eV": {"r²SCAN+rVV10": 1.32, "HSE06-D3(BJ)": 1.7}, "dipole_e_Å": 0.24}, {"state": "the surface after the step", "is": "a minimum", "bonded_neighbours_Å": {"Ge11": "Ge27 2.49, Ge12 2.50, Sn23 2.68", "Ge12": "Ge24 2.43, Ge28 2.47, Ge11 2.50"}, "loewdin_charges_e": {"Ge11": -0.13, "Ge12": 0.21, "mean of all atoms": 0.03}, "gap_eV": {"r²SCAN+rVV10": 0.98, "HSE06-D3(BJ)": 1.35}, "band_edges_from_the_vacuum_eV": {"r²SCAN+rVV10": {"highest_filled": -4.95, "lowest_empty": -3.97}, "HSE06-D3(BJ)": {"highest_filled": -5.1, "lowest_empty": -3.75}}, "dipole_e_Å": 0.23}, {"state": "the leaving gas", "is": "a molecule of HCl", "lengths_Å": {"Cl160–H159": 1.28}, "stiff_vibrations_per_cm": [2971], "bonded_neighbours_Å": {"H159": "Cl160 1.28", "Cl160": "H159 1.28"}, "loewdin_charges_e": {"H159": 0.28, "Cl160": -0.19, "mean of all atoms": 0.05}, "homo_lumo_gap_eV": {"r²SCAN+rVV10": 7.77, "HSE06-D3(BJ)": 8.29}}]}, "structures": {"about": "Positions in Å of the reacting groups and the atoms that hold them, with the vacuum along +z. The slab is periodic in its plane, so two bonded atoms may be printed a cell apart. The minima and saddles are r²SCAN+rVV10's.", "the path's start": "Ge11 8.90 8.19 15.83; Ge12 11.39 8.09 15.79; Sn23 8.02 6.04 14.63; Ge24 11.85 5.99 14.63; Ge27 8.28 10.07 14.45; Ge28 11.97 10.08 14.45; H159 11.93 8.18 17.22; Cl160 8.19 8.50 17.88", "the saddle": "Ge11 9.10 8.13 15.54; Ge12 11.56 8.11 16.09; Sn23 7.97 5.98 14.64; Ge24 11.87 6.07 14.69; Ge27 8.27 10.08 14.42; Ge28 11.99 9.99 14.49; H159 10.31 8.43 17.77; Cl160 8.98 8.59 18.19", "the path's end": "Ge11 9.16 8.11 15.51; Ge12 11.60 8.11 16.15; Sn23 7.97 5.98 14.65; Ge24 11.87 6.09 14.70; Ge27 8.28 10.06 14.42; Ge28 11.98 9.98 14.49; H159 10.08 8.52 18.04; Cl160 8.80 8.66 18.35"}, "run_times": ["relaxations with the learned potential PET-MAD and D3(BJ) (160 atoms): 43 s on 8 vCPUs (AMD EPYC).", "search for the step's paths with the learned potential PET-MAD and D3(BJ) (160 atoms): 3,377 s on 16 vCPUs (AMD EPYC).", "r²SCAN+rVV10 relaxation in our DFT code, with the learned potential PET-MAD choosing the steps, 4 runs (158 to 160 atoms): 146 to 549 s each on 16 vCPUs (AMD EPYC, Intel Xeon).", "r²SCAN+rVV10 single point in our DFT code, with a search for lower electronic states, 8 runs (158 to 160 atoms): 322 to 2,091 s each on 16 vCPUs (AMD EPYC, Intel Xeon).", "r²SCAN+rVV10 search for saddles and their ends in our DFT code, with the learned potential PET-MAD choosing the steps (160 atoms): 2,038 s on 16 vCPUs (AMD EPYC).", "r²SCAN+rVV10 relaxation of a molecule in our DFT code, with the learned potential PET-MAD choosing the steps (2 atoms): 27 s on 8 vCPUs (Intel Xeon).", "r²SCAN+rVV10 single point of a molecule in our DFT code, with a search for lower electronic states (2 atoms): 38 s on 8 vCPUs (Intel Xeon).", "rev-vdW-DF2 single point of a molecule in our DFT code, with a search for lower electronic states (2 atoms): 21 s on 8 vCPUs (Intel Xeon).", "RPBE single point of a molecule in our DFT code, with a search for lower electronic states (2 atoms): 13 s on 8 vCPUs (Intel Xeon).", "HSE06-D3(BJ) single point of a molecule in our DFT code, with a search for lower electronic states (2 atoms): 23 s on 8 vCPUs (Intel Xeon).", "rev-vdW-DF2 single point in our DFT code, with a search for lower electronic states (160 atoms): 201 s on 16 vCPUs (AMD EPYC).", "RPBE single point in our DFT code, with a search for lower electronic states (160 atoms): 194 s on 16 vCPUs (AMD EPYC).", "a run of our DFT code that needed more memory, 2 runs (158 to 160 atoms): 735 to 1,071 s each on 16 vCPUs (Intel Xeon).", "HSE06-D3(BJ) single point in our DFT code, with a search for lower electronic states (160 atoms): 2,437 s on 32 vCPUs (Intel Xeon).", "rev-vdW-DF2 single points on 3 structures in our DFT code, with a search for lower electronic states (160 atoms): 779 s on 16 vCPUs (Intel Xeon).", "RPBE single points on 3 structures in our DFT code, with a search for lower electronic states (160 atoms): 395 s on 16 vCPUs (AMD EPYC).", "HSE06-D3(BJ) single points on 3 structures in our DFT code, with a search for lower electronic states (160 atoms): 3,652 s on 32 vCPUs (Intel Xeon).", "r²SCAN+rVV10 force constants by finite differences in our DFT code, 4 runs (158 to 160 atoms): 1,465 to 3,687 s each on 16 vCPUs (Intel Xeon, Intel Xeon 6975P-C).", "r²SCAN+rVV10 force constants by finite differences in our DFT code (2 atoms): 50 s on 8 vCPUs (Intel Xeon)."]}